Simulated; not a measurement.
{"material": "amorphous Al₃₅Zn₃₄In₃₁ oxide", "family": "amorphous oxide semiconductors", "design": {"base": "In", "second": "Al", "second_percent": 35, "third": "Zn", "third_percent": 34, "fourth": null, "fourth_percent": 0}, "nominal_atomic_percent": {"Al": 15.02, "In": 13.3, "O": 57.08, "Zn": 14.59}, "method": "One cell of this glass, which learned potentials quenched from the melt and DFT then relaxed. One cell's values scatter about the glass's. Springs kept the hot anions from pairing. So fast a quench leaves more disorder than a real glass has, and the composition may really crystallise or unmix. VASP then calculated the cells in r²SCAN+rVV10 at one k-point, without spin. A cell counts as relaxed if no force is over 0.15 eV/Å. A learned potential proposes how the ions follow a strain or a field, and directions in which it slides are pinned. That can leave one cell's modulus a fifth too high. The moduli are Voigt's averages, an upper bound. Neighbours are counted within 1.32 times the cation's usual distance to its three nearest anions, and their means are over the cations. The mean bond length averages each kind of bond's median. The formation energy is from the elements' crystals and molecules, whose runs had their own cutoff and k-meshes, with no correction. The electrons' responses are plain r²SCAN's. The spectrum is of independent electrons on a finer mesh, with the empty bands raised by HSE06's shift. Tauc's line is fitted where α is 30,000 to 200,000 per cm, and no gap is given where it ends well below the cells' lowest transitions. The index is at 633 nm, from ε∞ in a finite field, with that spectrum's dispersion.", "check_against_measurements": {"summary": "Against measurements on dense films and bulk glasses of oxides and oxynitrides, this method's mean error, and its root-mean-square error in a change, were: density 1% low and 5% (45 cases); Young's modulus 18% low and 21% (29 cases); index 1% high and 3% (34 cases); dielectric constant κ 3% low and 37% (76 cases); Tauc gap 13% low and 23% (31 cases, and 1 with no value). Over amorphous materials of all sorts, they were 1% high and 2% for 50 bond lengths, and 1% high and 13% for 53 coordination numbers. No formation energy or thermal conductivity was compared.", "properties": {"density": {"bar": "met", "least_change_taken_as_resolved": "12%"}, "Young's modulus": {"bar": "missed, with an error in a change of 21% (23% among films), against a bar of 11% and 64% for predicting no change", "least_change_taken_as_resolved": "26%"}, "refractive index": {"bar": "missed, with an error in a change of 4.1% among films, against a bar of 3.5% and 19% for predicting no change", "least_change_taken_as_resolved": "7%"}, "dielectric constant κ": {"bar": "missed, with an error in a change of 37% (45% among films), against a bar of 15% and 90% for predicting no change", "least_change_taken_as_resolved": "57%"}, "mean bond length": {"bar": "missed, with an error in a change of 2.7% among films, against a bar of 2% and 22% for predicting no change", "least_change_taken_as_resolved": "4%"}, "mean coordination number": {"bar": "missed, with an error in a change of 13% (15% among films), against a bar of 10% and 69% for predicting no change", "least_change_taken_as_resolved": "17%"}}}, "atoms_in_the_cell": {"Al": 14, "In": 14, "O": 56, "Zn": 14}, "density_g_per_cm3": 5.353, "youngs_modulus_gpa": 115.619, "mean_coordination": 4.714, "mean_bond_length_angstrom": 1.995, "formation_energy_ev_per_atom": -2.201, "bulk_modulus_gpa": 104.008, "shear_modulus_gpa": 43.971, "failures": [], "structure_from_the_learned_potential": {"cubic_cell_side_angstrom": 10.592, "positions_angstrom": {"Al": [[0.201, 2.299, 0.972], [5.585, 8.099, 3.471], [9.257, 7.206, 9.898], [3.129, 1.698, 0.85], [6.681, 6.973, 6.641], [7.291, 9.762, 5.438], [10.214, 2.97, 5.57], [3.832, 8.893, 5.573], [5.575, 3.726, 6.943], [3.674, 6.309, 7.605], [1.097, 1.482, 9.007], [3.938, 10.541, 3.115], [10.524, 6.425, 4.976], [8.607, 2.781, 2.816]], "In": [[6.416, 0.583, 8.584], [10.011, 0.41, 3.979], [4.141, 5.633, 4.639], [3.172, 9.836, 8.768], [8.846, 8.266, 2.627], [2.037, 8.064, 2.993], [8.876, 5.181, 1.086], [4.084, 4.656, 0.813], [1.468, 4.493, 2.785], [6.219, 8.472, 0.333], [1.351, 4.777, 9.6], [8.579, 4.342, 8.165], [7.771, 5.14, 4.8], [9.5, 8.949, 7.285]], "O": [[0.39, 2.964, 9.842], [7.881, 4.472, 2.865], [9.691, 5.413, 9.592], [3.599, 10.265, 6.705], [9.574, 7.098, 1.042], [9.635, 1.443, 2.116], [5.527, 9.122, 4.985], [6.987, 2.079, 2.38], [0.232, 7.703, 6.141], [1.833, 5.571, 7.712], [5.273, 9.587, 2.359], [4.599, 2.607, 0.716], [2.863, 0.307, 1.809], [7.883, 9.844, 3.748], [5.0, 2.119, 7.558], [2.79, 1.239, 9.742], [0.759, 1.667, 5.104], [6.741, 0.567, 6.421], [6.93, 4.709, 0.406], [7.526, 1.758, 9.903], [9.513, 2.794, 7.203], [5.157, 9.839, 9.571], [1.187, 10.543, 8.031], [4.573, 1.29, 4.052], [2.009, 8.43, 0.971], [6.112, 6.561, 4.932], [9.208, 10.374, 5.796], [3.391, 7.281, 6.075], [0.233, 0.697, 10.556], [2.635, 4.174, 4.467], [1.099, 6.397, 3.645], [7.896, 9.662, 0.949], [6.551, 4.16, 8.336], [8.929, 2.492, 4.496], [9.017, 6.774, 4.141], [4.876, 4.569, 2.794], [0.14, 9.369, 2.853], [2.109, 5.49, 0.916], [1.886, 2.538, 7.576], [7.563, 8.455, 6.582], [1.864, 2.736, 1.514], [10.548, 4.678, 5.422], [2.908, 9.563, 4.207], [6.264, 3.654, 5.323], [6.8, 7.45, 2.313], [3.549, 4.558, 9.383], [7.535, 7.318, 9.681], [8.061, 5.806, 6.762], [10.154, 3.801, 1.89], [4.032, 7.252, 3.279], [8.504, 10.426, 8.485], [2.919, 7.718, 8.733], [4.911, 6.669, 0.281], [4.118, 4.728, 6.685], [10.37, 8.074, 8.939], [5.408, 6.759, 7.826]], "Zn": [[1.2, 7.413, 7.75], [2.054, 4.113, 6.327], [5.571, 2.88, 3.592], [4.908, 1.036, 5.895], [1.054, 10.027, 1.141], [6.928, 0.162, 2.296], [8.848, 0.303, 10.362], [3.572, 2.791, 8.639], [6.184, 5.844, 9.409], [6.321, 5.624, 2.102], [8.614, 1.164, 7.011], [6.522, 2.757, 0.523], [3.089, 7.261, 0.069], [1.87, 0.821, 6.39]]}}, "structure_relaxed_by_dft": {"cubic_cell_side_angstrom": 10.561, "positions_angstrom": {"Al": [[0.158, 2.306, 0.91], [5.584, 8.068, 3.509], [9.264, 7.185, 9.845], [3.108, 1.704, 0.858], [6.661, 6.961, 6.63], [7.292, 9.746, 5.447], [10.161, 2.982, 5.473], [3.825, 8.823, 5.624], [5.622, 3.675, 6.945], [3.676, 6.154, 7.673], [1.105, 1.435, 8.964], [3.93, 10.536, 3.194], [10.463, 6.459, 4.848], [8.55, 2.768, 2.756]], "In": [[6.419, 0.534, 8.582], [9.96, 0.431, 3.957], [4.091, 5.614, 4.642], [3.138, 9.743, 8.793], [8.801, 8.319, 2.567], [2.047, 8.087, 2.997], [8.803, 5.249, 1.139], [4.1, 4.718, 0.759], [1.43, 4.48, 2.737], [6.172, 8.439, 0.361], [1.299, 4.767, 9.514], [8.578, 4.322, 8.163], [7.861, 5.141, 4.831], [9.523, 8.93, 7.263]], "O": [[0.367, 2.939, 9.747], [7.839, 4.458, 2.892], [9.655, 5.381, 9.611], [3.597, 10.195, 6.754], [9.588, 7.13, 1.025], [9.553, 1.43, 2.023], [5.513, 9.083, 5.027], [6.909, 2.106, 2.332], [0.246, 7.715, 6.018], [1.773, 5.456, 7.604], [5.242, 9.575, 2.42], [4.522, 2.671, 0.506], [2.87, 0.371, 1.894], [7.848, 9.858, 3.751], [5.021, 2.098, 7.602], [2.765, 1.16, 9.746], [0.791, 1.7, 5.076], [6.746, 0.572, 6.436], [6.852, 4.74, 0.458], [7.521, 1.756, 9.872], [9.517, 2.825, 7.125], [5.139, 9.779, 9.564], [1.14, 10.462, 7.986], [4.562, 1.322, 4.12], [2.095, 8.499, 0.979], [6.104, 6.531, 4.912], [9.21, 10.355, 5.791], [3.367, 7.202, 6.112], [0.245, 0.686, 10.504], [2.528, 4.191, 4.473], [1.093, 6.39, 3.552], [7.837, 9.649, 0.969], [6.559, 4.125, 8.357], [8.906, 2.376, 4.415], [8.953, 6.848, 4.056], [4.784, 4.522, 2.793], [0.158, 9.377, 2.842], [2.081, 5.456, 0.851], [1.978, 2.452, 7.597], [7.567, 8.432, 6.574], [1.821, 2.745, 1.468], [10.215, 4.705, 5.176], [2.899, 9.544, 4.276], [6.359, 3.627, 5.349], [6.763, 7.433, 2.307], [3.586, 4.694, 9.242], [7.534, 7.315, 9.683], [8.04, 5.814, 6.801], [10.072, 3.792, 1.845], [4.014, 7.243, 3.301], [8.509, 10.379, 8.485], [2.888, 7.626, 8.698], [4.87, 6.693, 0.283], [4.154, 4.647, 6.632], [10.405, 7.95, 8.835], [5.395, 6.706, 7.807]], "Zn": [[1.271, 7.342, 7.56], [2.21, 3.923, 6.343], [5.597, 2.892, 3.653], [4.89, 1.006, 5.954], [1.064, 10.046, 1.165], [6.861, 0.193, 2.305], [8.831, 0.309, 10.37], [3.641, 2.779, 8.752], [6.197, 5.848, 9.393], [6.269, 5.598, 2.216], [8.635, 1.169, 7.03], [6.485, 2.789, 0.466], [3.001, 7.209, 0.05], [1.857, 0.76, 6.353]]}}, "run_times": ["melt and quench on the learned potential PET-MAD-S 1.6 (with VASP's single points, to correct its pressure), 6 runs (98 to 100 atoms): 2,362 to 3,482 s each on 16 vCPUs (AMD EPYC, Intel Xeon).", "r²SCAN+rVV10 relaxation in VASP, 6 runs (98 to 100 atoms): 764 to 2,663 s each on 16 vCPUs (AMD EPYC, Intel Xeon).", "r²SCAN response to a field in VASP, 4 runs (98 to 100 atoms): 1,691 to 3,202 s each on 16 vCPUs (AMD EPYC, Intel Xeon).", "r²SCAN+rVV10 force constants in VASP, 4 runs (98 to 100 atoms): 1,390 to 2,030 s each on 16 vCPUs (AMD EPYC).", "r²SCAN+rVV10 elastic constants in VASP, 6 runs (98 to 100 atoms): 1,999 to 3,456 s each on 16 vCPUs (AMD EPYC, Intel Xeon).", "HSE06 levels in VASP, 4 runs (98 to 100 atoms): 212 to 246 s each on 16 vCPUs (AMD EPYC, Intel Xeon).", "r²SCAN optical spectrum in VASP, 4 runs (98 to 100 atoms): 1,381 to 3,088 s each on 16 vCPUs (AMD EPYC, Intel Xeon)."]}